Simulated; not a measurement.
{"formula": "Pd6Pt2Sn", "space_group": "C2/m", "property": "electric field gradients and quadrupole couplings", "method": {"name": "r²SCAN", "program": "our DFT code", "known_error": "These runs use's own PAW data, which differ from the ground state's."}, "notes": ["The gradients are for atoms at rest. Vzz is the tensor's principal value of largest size. A coupling is the size of eQVzz/h, for the isotope's tabulated quadrupole moment Q (Stone, IAEA, INDC(NDS)-0833, 2021). A site's number counts its element's sites in the structure's order.", "Spin–orbit coupling is left out, which can move the gradients at and beside Pt and Sn. In our tests it moved some heavy elements' by next to nothing, and Bi's in Bi₂Se₃ by over half.", "We haven't compared a gradient at Pt with measurement, so the known error doesn't cover it."], "caution": "Some of these results are doubtful; see the notes after them.", "values": {"sites": {"Pd1": {"Vzz_1e21_V_per_m2": 2.78, "asymmetry": 0.2, "isotope": "105Pd", "quadrupole_coupling_size_MHz": 44.4, "highest_NQR_line_MHz": 13.2}, "Pd2": {"Vzz_1e21_V_per_m2": 2.77, "asymmetry": 0.1, "isotope": "105Pd", "quadrupole_coupling_size_MHz": 44.3, "highest_NQR_line_MHz": 13.3}, "Pd3": {"Vzz_1e21_V_per_m2": -3.07, "asymmetry": 0.71, "isotope": "105Pd", "quadrupole_coupling_size_MHz": 49.0, "highest_NQR_line_MHz": 13.6}, "Pt": {"Vzz_1e21_V_per_m2": -4.39, "asymmetry": 0.17, "Vzz_axis": "along a"}, "Sn": {"Vzz_1e21_V_per_m2": -1.4, "asymmetry": 0.75}}}, "structure": {"cell": {"a": 11.652, "b": 3.992, "c": 6.278, "beta": 107.89}, "sites": [["Pd", "4i", 0.1116, 0, 0.6679], ["Pd", "4i", 0.2226, 0, 0.334], ["Pd", "4i", 0.3347, 0, 0.9996], ["Pt", "4i", 0.4437, 0, 0.6616], ["Sn", "2a", 0, 0, 0]], "relaxed_in": "r²SCAN", "starting_structure": "a calculated one from the Alexandria database"}, "ground_state": {"method": "r²SCAN", "program": "our DFT code", "energy_above_hull_meV_per_atom": 17, "magnetic_order": "none"}, "notes_on_the_results": {"notes": ["By Löwdin's projections in our DFT code, Pt's d orbitals hold 9.04 electrons, and dxy + dx²−y² − (dxz + dyz)/2 − dz² is +0.02, with z along the axis of Vzz. These counts move charge from anions to cations, so they compare only between sites with like neighbours, and to about 0.03 electron. A positive imbalance makes Vzz more positive, but uneven p orbitals, which aren't counted, often outweigh it.", "The gradient at Pd1, Pd2, Pd3 and Pt is what is left of large parts that cancel. In our repeats of gradients over 0.3 × 10²¹ V/m² that passed our other checks, our DFT code's and VASP's sizes differed by over a quarter at 3 of 36 sites of Pd.", "At Pd1, Pd2, Pd3 and Sn, a coarser mesh of k-points may change the gradient by up to a quarter, or by 0.04 × 10²¹ V/m² where it is small."]}, "run_times": {"this_property": ["Our DFT code, r²SCAN single point with electric field gradients (9 atoms, 3,159 k-points): 1.7 min on 16 vCPUs (Intel Xeon).", "Our DFT code, r²SCAN single point with electric field gradients on a coarser k-mesh as a check (9 atoms, 1,470 k-points): 3.1 min on 4 vCPUs (Intel Xeon).", "Our DFT code, r²SCAN single point (9 atoms, 720 k-points): 21 s on 16 vCPUs (AMD EPYC).", "Together these used 45 vCPU-minutes."]}}